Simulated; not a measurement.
{"formula": "TbCu4Ag", "space_group": "F-43m", "property": "optical response and colour of a metal", "method": {"name": "r²SCAN", "program": "our DFT code", "known_error": "In our tests on 21 metals, its reflectance near 633 nm missed the measured one by 4 percentage points in the median, but by 19 to 28 in copper, TiN and AuAl₂, and in an earlier test by 38 in VN."}, "notes": ["The spectrum is that of independent particles, without local fields or spin–orbit coupling. The free electrons' damping isn't calculated, but taken as 0.1 eV. The transitions between bands are smeared by 0.1 eV, and their lifetimes, which would smooth peaks and dips, are left out.", "A reflectance is a flat surface's at normal incidence, and the colour is that of its mirror reflection in daylight. They and ε are means over polarisations. The film is free-standing and has that mean ε, and the sunlight is AM1.5G. The sphere is far smaller than the wavelength, and a value for a range is a mean over photon energy.", "r²SCAN puts the filled d bands of Cu too high, so any transitions from them begin too low, in a true metal by some tenths of an eV. The 4f electrons of Tb are held in the core, so every transition from or to them is missing.", "The lowest plasmon is taken as the first energy at which ε₁ rises through zero with an ε₂ under 2, or under 5 if that zero is sharp. The strongest peak of energy loss can lie far higher. Over 8 eV ε₁ often grazes zero, so the plasmon can be many eV wide, and another zero could have counted. Its energy hasn't been tested against measurement.", "The remaining notes are on the crystal's structure and ground state.", "Tb is calculated as trivalent, with its 4f electrons held in the core, so their moment and levels are left out. Its PAW file is pslibrary's, regenerated with an added f projector that was set by agreement with VASP."], "values": {"unscreened_plasma_energy_of_free_electrons_eV": 3.47, "lowest_plasmon_eV": 10.23, "interband_onset_eV": null, "reflectance_percent": {"450 nm": 52, "550 nm": 61, "633 nm": 58, "650 nm": 57}, "permittivity_at_633_nm": {"ε1": -3.0, "ε2": 22}, "interband_ε2": {"0.5 eV": 165, "0.75 eV": 54, "1 eV": 23, "1.25 eV": 9.2, "1.5 eV": 10, "2 eV": 21, "3 eV": 9.5, "5 eV": 6.1}, "plasmonic_quality_−ε1/ε2_at_633_nm": 0.13, "colour_CIELAB": {"L*": 82, "a*": -4, "b*": 7, "C*": 8}, "sunlight_absorbed_by_an_opaque_piece_percent": 36, "daylight_through_a_10_nm_film_percent": 24, "absorption_of_a_small_sphere_in_water_um2_per_um3": {"400 to 700 nm": 20, "700 to 1350 nm": 7.5}, "mean_interband_ε2_from_800_to_2500_nm": 38}, "structure": {"cell": {"a": 7.083}, "sites": [["Tb", "4a", 0, 0, 0], ["Cu", "16e", 0.6238, 0.6238, 0.6238], ["Ag", "4c", 0.25, 0.25, 0.25]], "relaxed_in": "r²SCAN", "starting_structure": "a calculated one from the Materials Project"}, "ground_state": {"method": "r²SCAN", "program": "our DFT code", "energy_above_hull_meV_per_atom": 0, "magnetic_order_without_4f_moments": "none"}, "notes_on_the_results": {"notes": ["The mean ε₁ first rises through zero at 1.58 eV, but with an ε₂ of 11 that is too damped to count as a plasmon. The lowest zero that is sharp, or has little loss, is the plasmon at 10.23 eV.", "Up to 8 eV, the mean ε₂ of the transitions between bands has local peaks of 23 at 1.9 eV and 9.2 at 4.3 eV. It is already over 1 at 0.3 eV, the lowest energy that is looked at, so no onset is given. A clear window, in which it stays under 1 just above the plasmon, is looked for only where the plasmon lies under 5 eV.", "Between 0.5 and 5 eV, a small sphere of it in water absorbs with its most prominent peak at 3.52 eV, where its cross-section for each volume is 49 μm² per μm³ and ε is −1.4 + 7.1i. By 5 eV that cross-section has risen further, to 77. The sphere's plasmon needs ε₁ near −3.5 and a small ε₂."]}, "run_times": {"this_property": ["Our DFT code, r²SCAN single point with independent-particle optics (6 atoms, 9×9×9 k-mesh, 33 empty bands): 13 min on 4 vCPUs (AMD EPYC)."]}}